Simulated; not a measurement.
{"formula": "Cs3LaY2S6", "space_group": "C2/m", "property": "phonon spectrum", "method": {"name": "harmonic phonons by finite displacements in r²SCAN+rVV10", "program": "The DFT code for the forces and phonopy 4.13 for the interpolation, with our own scripts for the force constants and sums", "known_error": "In our tests of r²SCAN on insulators without moments, the highest optical frequency at Γ, without any longitudinal shift, was typically 1.3% from the measured one (91 crystals) and the entropy at 298 K 1.2% (62), with nine in ten within about 6 and 4%, but one soft polar mode was 30% too low."}, "notes": ["The force constants are from frozen waves at 6 distinct wavevectors, on a superlattice that is at least 14 Å across.", "The LO–TO splitting is from Born charges and ε∞ found by perturbation theory with r²SCAN.", "The optical frequencies at Γ are without the shift of the longitudinal modes.", "The sums over the modes are given whether or not the crystal survives to each temperature, and leave out anharmonicity and thermal expansion.", "An instability between the calculated wavevectors could be missed, as could a weak one to a uniform strain.", "The Debye temperature is that of a Debye spectrum with the same mean frequency, and can lie far from the usual one, which rests on the sound waves.", "The dispersion's lines are in the reciprocal axes of the conventional cell, and run from Γ up to the wave that doubles the primitive cell. A point with * is interpolated, which is least sure for the lowest branches, and can make a real mode imaginary. At ζ = 0 the longitudinal modes have their shift for that direction.", "Wavevectors q are in the reciprocal axes of the conventional cell. After ≡ comes the shortest equivalent one.", "The remaining notes are on the crystal's structure and ground state.", "The gap in r²SCAN+rVV10 is typically 20 to 30% too narrow, by our tests."], "values": {"has_imaginary_modes": false, "highest_frequency_cm-1": 301, "optical_frequencies_at_gamma_cm-1": [60, 60, 61, 63, 64, 65, 68, 70, 85, 108, 110, 138, 138, 156, 157, 183, 184, 194, 196, 196, 199, 200, 205, 208, 211, 226, 228, 229, 231, 248, 254, 257, 267], "highest_longitudinal_frequency_at_gamma_cm-1": 301, "frequencies_at_zone_boundary_cm-1": {"q = (1, 0, 0) ≡ (0, 1, 0)": [43, 43, 50, 57, 61, 62, 63, 66, 69, 81, 93, 95, 96, 105, 109, 125, 130, 163, 191, 192, 194, 196, 197, 201, 205, 206, 210, 217, 227, 230, 233, 242, 242, 268, 278, 282], "q = (0, 0, 1/2)": [44, 44, 45, 46, 61, 62, 64, 64, 68, 69, 79, 89, 93, 108, 138, 139, 156, 157, 184, 185, 194, 195, 197, 198, 200, 205, 208, 210, 225, 229, 230, 230, 254, 257, 271, 299], "q = (1/2, 1/2, 0)": [45, 46, 51, 55, 60, 65, 66, 70, 72, 81, 91, 95, 96, 105, 106, 126, 131, 161, 191, 192, 195, 195, 198, 201, 202, 204, 208, 223, 228, 231, 236, 243, 244, 264, 276, 280], "q = (1/2, 1/2, 1/2)": [47, 50, 50, 53, 55, 61, 67, 67, 69, 81, 91, 96, 96, 102, 106, 128, 132, 163, 191, 192, 194, 196, 197, 201, 204, 205, 210, 217, 228, 230, 230, 244, 248, 268, 272, 277], "q = (1, 0, 1/2) ≡ (0, 1, 1/2)": [50, 51, 51, 52, 52, 66, 68, 70, 72, 81, 90, 96, 96, 101, 105, 129, 132, 162, 191, 192, 195, 196, 196, 200, 201, 204, 209, 223, 228, 230, 236, 244, 250, 264, 271, 274]}, "dispersion_cm-1": {"(ζ, 0, 0)": {"ζ = 0": [0, 0, 0, 60, 61, 61, 63, 64, 65, 68, 70, 85, 108, 111, 138, 141, 157, 157, 184, 194, 196, 196, 199, 200, 205, 208, 211, 226, 228, 229, 231, 244, 254, 257, 267, 297], "ζ = 1/2*": [47, 49, 51, 55, 61, 62, 64, 69, 70, 76, 91, 94, 101, 105, 108, 120, 150, 152, 186, 193, 194, 195, 197, 202, 205, 207, 207, 221, 229, 230, 234, 235, 247, 269, 270, 287], "ζ = 1": [43, 43, 50, 57, 61, 62, 63, 66, 69, 81, 93, 95, 96, 105, 109, 125, 130, 163, 191, 192, 194, 196, 197, 201, 205, 206, 210, 217, 227, 230, 233, 242, 242, 268, 278, 282]}, "(0, ζ, 0)": {"ζ = 0": [0, 0, 0, 60, 60, 61, 63, 64, 65, 68, 70, 85, 108, 110, 138, 141, 157, 157, 183, 194, 196, 196, 199, 200, 205, 208, 211, 226, 227, 229, 231, 248, 254, 257, 267, 296], "ζ = 1/2*": [25, 38, 49, 54, 56, 63, 65, 66, 68, 71, 80, 88, 106, 109, 117, 121, 156, 161, 185, 194, 194, 195, 199, 204, 205, 211, 213, 217, 226, 229, 229, 241, 258, 263, 264, 293], "ζ = 1": [43, 43, 50, 57, 61, 62, 63, 66, 69, 81, 93, 95, 96, 105, 109, 125, 130, 163, 191, 192, 194, 196, 197, 201, 205, 206, 210, 217, 227, 230, 233, 242, 242, 268, 278, 282]}, "(0, 0, ζ)": {"ζ = 0": [0, 0, 0, 60, 60, 61, 63, 64, 65, 68, 70, 85, 108, 131, 138, 138, 157, 157, 183, 184, 194, 196, 196, 199, 200, 205, 208, 211, 226, 228, 229, 231, 254, 257, 267, 301], "ζ = 1/4*": [25, 25, 46, 57, 57, 61, 62, 64, 65, 68, 69, 85, 108, 119, 138, 139, 157, 157, 184, 184, 195, 195, 196, 199, 200, 205, 208, 210, 226, 227, 229, 231, 254, 257, 269, 300], "ζ = 1/2": [44, 44, 45, 46, 61, 62, 64, 64, 68, 69, 79, 89, 93, 108, 138, 139, 156, 157, 184, 185, 194, 195, 197, 198, 200, 205, 208, 210, 225, 229, 230, 230, 254, 257, 271, 299]}}, "density_of_states": {"bin_width_cm-1": 20, "percent_of_modes": [0, 2, 11, 15, 7, 8, 2, 4, 1, 14, 13, 12, 3, 7, 2, 0]}, "mean_frequency_cm-1": 153, "mean_frequency_by_element_cm-1": {"Cs": 64, "La": 114, "Y": 144, "S": 208}, "debye_temperature_of_the_mean_frequency_K": 294, "widest_gap_cm-1": 20, "branch_groups": [{"branches": 18, "range_cm-1": [0, 163], "kinetic_energy_percent": {"Cs": 50, "Y": 24, "La": 14, "S": 12}}, {"branches": 18, "range_cm-1": [183, 301], "kinetic_energy_percent": {"S": 88}}], "zero_point_energy_meV_per_atom": 28.5, "vibrational_free_energy_meV_per_atom": {"50 K": 28, "100 K": 22, "200 K": 0, "298 K": -33, "600 K": -179, "1000 K": -431}, "vibrational_entropy_J_per_K_mol_atoms": {"50 K": 5.5, "100 K": 14.3, "200 K": 27.9, "298 K": 37.1, "600 K": 54.0, "1000 K": 66.7}, "isochoric_heat_capacity_J_per_K_mol_atoms": {"50 K": 8.9, "100 K": 16.6, "200 K": 22.1, "298 K": 23.6, "600 K": 24.6, "1000 K": 24.8}, "isochoric_specific_heat_at_298_K_J_per_g_K": 0.312, "mean_on_site_force_constant_N_per_m": {"Cs": 35, "La": 132, "Y": 126, "S": 86}, "rms_displacement_along_one_axis_at_298_K_Å": {"Cs": 0.13, "La": 0.091, "Y": 0.089, "S": 0.098}, "rms_displacement_along_one_axis_at_0_K_Å": {"Cs": 0.046, "La": 0.037, "Y": 0.04, "S": 0.053}, "rms_displacement_by_axis_at_298_K_Å": {"Cs": {"a": 0.137, "b": 0.137, "c": 0.117}, "La": {"a": 0.086, "b": 0.086, "c": 0.099}, "Y": {"a": 0.086, "b": 0.086, "c": 0.095}, "S": {"a": 0.097, "b": 0.097, "c": 0.098}}}, "structure": {"cell": {"a": 7.179, "b": 12.434, "c": 8.376, "beta": 106.6}, "sites": [["Cs", "2a", 0, 0, 0], ["Cs", "4g", 0, 0.3354, 0], ["La", "2d", 0, 0.5, 0.5], ["Y", "4h", 0, 0.1668, 0.5], ["S", "4i", 0.2156, 0, 0.6843], ["S", "8j", 0.2348, 0.327, 0.6854]], "relaxed_in": "r²SCAN+rVV10", "starting_structure": "a calculated one from the Alexandria database"}, "ground_state": {"method": "r²SCAN+rVV10", "program": "dft", "energy_above_hull_meV_per_atom": 8, "magnetic_order": "none"}, "notes_on_the_results": {"notes": ["The zone's boundary is listed only where a wave doubles the cell. The softest mode there has 78% of its kinetic energy on Cs and 12% on La. Cs moves furthest."]}, "run_times": {"this_property": ["r²SCAN+rVV10 single point (12 atoms, 4×4×4 k-mesh): 22 s on 4 vCPUs (Intel Xeon).", "r²SCAN+rVV10 single point, 98 runs: from 7 s (12 atoms, 4×4×4 k-mesh) to 62 s (24 atoms, 32 k-points) on 16 vCPUs (Intel Xeon), summing to 35 min.", "r²SCAN DFPT permittivity and Born charges with their ground state (12 atoms, 48 k-points, further k-points of its own for the field's response): 14 s on 16 vCPUs (Intel Xeon).", "phonopy, phonon spectrum and thermal properties from given force constants (12 atoms): 5 s on 4 vCPUs (Intel Xeon).", "phonopy, phonon density of states from given force constants (12 atoms): 2 s on 4 vCPUs (Intel Xeon).", "phonopy, phonon dispersion from given force constants (12 atoms): 1 s on 4 vCPUs (Intel Xeon).", "Together these used 9.3 vCPU-hours."]}}